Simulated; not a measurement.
{"formula": "Ba3InRhO6", "space_group": "R-3c", "property": "refractive index and optical absorption", "method": {"name": "r²SCAN by independent particles, moved to HSE06's gap, without excitons, local fields, phonons or spin–orbit coupling", "program": "dft", "known_error": "In our tests on 54 crystals with direct gaps over 1.2 eV, it missed the refractive index measured below the gap by 3% on average, while Abbe numbers were about a quarter too high, and absorption near the edge was often only half the measured."}, "notes": ["If this gap lies between the filled and the empty d levels of Rh, excitations within that shell can absorb light far below it.", "The onsets share the error of HSE06's gap. In our tests on 13 compounds of Ru, Rh or Os without moments, to which it gave under 2.3 eV, HSE06's gap was always wider than the measured one, by 0.35 eV on average.", "The remaining notes are on the crystal's structure and ground state.", "The gap of an oxide of Zn, Cd, In or tetravalent Sn in r²SCAN is often half the real one."], "structure": {"cell": {"a": 10.16, "c": 11.635}, "sites": [["Ba", "18e", 0.3678, 0, 0.25], ["In", "6a", 0, 0, 0.25], ["Rh", "6b", 0, 0, 0], ["O", "36f", 0.018, 0.1647, 0.3843]], "relaxed_in": "r²SCAN", "starting_structure": "a guess, made by putting other elements into another crystal's structure, and relaxing or resizing it with learned potentials"}, "values": {"refractive_index_at_long_wavelengths": 2.13, "electronic_permittivity": 4.55, "refractive_index_at_589_nm": 2.2, "refractive_index_at_589_nm_by_polarisation": {"across c": 2.15, "along c": 2.3}, "birefringence_at_long_wavelengths": 0.128, "birefringence_at_589_nm": 0.152, "abbe_number": 24, "onset_of_direct_absorption_at_1_per_μm_eV": 3.89, "onset_above_band_gap_eV": 0.47, "onset_of_direct_absorption_at_10_per_μm_eV": 4.78, "direct_absorption_at_589_nm_per_μm": 0, "efficiency_of_an_ideal_solar_cell_0.5_μm_thick_by_direct_absorption_percent": 0.1}, "ground_state": {"method": "r²SCAN", "program": "dft", "energy_above_hull_meV_per_atom": 0, "magnetic_order": "none"}, "notes_on_the_results": {"notes": ["Every transition is moved up by 1.15 eV, which makes the least direct gap 3.58 eV, as in HSE06. The band gap in HSE06 is 3.42 eV, and without phonons nothing is absorbed between the two.", "The transition across r²SCAN's least direct gap, at Γ, is forbidden or nearly so: its Kane energy 2|p|²/m is under 0.01 eV. The first transition at that point whose mean Kane energy is 1 eV or more lies 1.14 eV higher.", "Direct absorption that is under 1 per μm, but can still matter in a thick piece, begins at the least direct gap of 3.58 eV.", "The polarisations' onsets lie close together: their spread, from where one reaches 1 per μm to where all do, is 0.02 eV.", "Up to 11 eV, the mean ε₂, smoothed, has peaks of 0.85 at 4.2 eV, 6.1 at 5.7 eV and 9.1 at 6.9 eV."]}, "run_times": {"this_property": ["HSE06 single point (22 atoms, 32 k-points): 26 s on 16 vCPUs (AMD EPYC).", "r²SCAN single point with independent-particle optics, 2 runs (22 atoms, 54 k-points): 27 s (1 k-point for the optics, 73 empty bands) and 22 min (112 empty bands) on 4 vCPUs (AMD EPYC).", "Together these used 97 vCPU-minutes."]}}